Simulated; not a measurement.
{"formula": "Rb2CrF6", "space_group": "Fm-3m", "property": "effective masses", "method": {"name": "r²SCAN+U without spin–orbit coupling or phonons, as the bare bands' conductivity masses, averaged over each edge's carriers at 300 K", "program": "The DFT code and BoltzTraP2 26.3.1"}, "notes": ["The distance to the next band is the least at one k-point, among the states within 0.1 eV of the edge.", "The masses are averaged over magnetic domains.", "A density-of-states mass is that of one band with both spins which would hold as many carriers.", "The moments are held in their order, which a real crystal may have lost at 300 K. Another order, even of nearly the same energy, can halve or double a heavy mass.", "Values are capped at 50 mₑ. A heavier mass is only rough, and the interpolation's noise can make it far too light.", "These masses can depend strongly on the U, and with the same U two codes differed by a quarter in one of our tests. Real carriers in such a crystal may hop as small polarons, which are left out.", "The remaining notes are on the crystal's structure and ground state.", "A real form can lie above another if it is made at high pressure or temperature. DFT can also misrank two forms, as r²SCAN puts rutile above anatase, and hcp Co above bcc.", "In our tests on five chlorides and bromides, the gap in r²SCAN with a U was up to 1.5 eV too narrow. We have tested no fluoride, whose gap may be several eV too narrow.", "r²SCAN+U can choose the wrong magnetic order, or give one to a crystal that really has none."], "caution": "Some of these results are doubtful; see the notes after them.", "values": {"electron_mass_mₑ": "over 50", "electron_density_of_states_mass_mₑ": 20, "effective_density_of_conduction_states_at_300_K_per_cm3": 2.2e+21, "conduction_bottom_at": "L", "distance_to_the_next_conduction_band_of_its_spin_eV": 2.81, "distance_to_the_conduction_bottom_of_the_other_spin_eV": 1.47, "hole_mass_mₑ": 48, "hole_density_of_states_mass_mₑ": 22, "effective_density_of_valence_states_at_300_K_per_cm3": 2.5e+21, "valence_top_at": "X", "distance_to_the_next_valence_band_of_its_spin_eV": 0.0, "distance_to_the_valence_top_of_the_other_spin_eV": 1.6}, "structure": {"cell": {"a": 8.49}, "sites": [["Rb", "8c", 0.25, 0.25, 0.25], ["Cr", "4a", 0, 0, 0], ["F", "24e", 0.2153, 0, 0]], "relaxed_in": "r²SCAN+U (U = 1 eV on Cr)", "starting_structure": "a calculated one from the Materials Project"}, "ground_state": {"method": "r²SCAN+U", "program": "dft", "energy_above_hull_meV_per_atom": 8, "magnetic_order": "ferromagnetic", "kind_of_order_is_decided_in_this_method": false}, "notes_on_the_results": {"notes": ["Electrons, whose edge lies at L: 160 mₑ in all directions. Their density-of-states mass, that of one band with both spins which would hold as many carriers as all their valleys do, is 19.7 mₑ. At the edge's own wavevector, the next band of its spin lies 3.07 eV higher. Among the states within 0.1 eV of the edge, that vertical distance falls to about 2.81 eV. The other spin's edge lies about 1.47 eV higher.", "The gap of these bands, 1.25 eV, is well under HSE06's, 3.35, but HSE06 can overstate the gaps of such compounds, so either may be the nearer.", "The remaining notes are on the crystal's structure and ground state.", "The crystal lies 8 meV per atom above another structure of this formula, one from OQMD in space group P-3m1.", "The magnetic order is undecided, since the lowest states are too close to rank with confidence."], "on_the_method": {"known_error": "We have no test on magnets or on bands as narrow as its electrons' and holes', whose masses depend strongly on the functional and the U, and whose real carriers often hop as small polarons."}}, "run_times": {"this_property": ["r²SCAN+U single point with band energies (9 atoms, 6×6×6 k-mesh, bands at 44 k-points, spin-polarised): 22 s on 4 vCPUs (AMD EPYC).", "r²SCAN+U single point with band energies, 3 runs (9 atoms, 6×6×6 k-mesh, spin-polarised): from 12 s (bands at 60 k-points) to 28 s (bands at 320 k-points) on 16 vCPUs (AMD EPYC), summing to 58 s.", "BoltzTraP2, band interpolation and Boltzmann transport (9 atoms, 3 bands, 64 irreducible k-points): 5 s on 4 vCPUs (AMD EPYC).", "Together these used 17 vCPU-minutes."]}}